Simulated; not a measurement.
{"formula": "AgGaS2", "space_group": "I-42d", "property": "dielectric response", "method": {"name": "r²SCAN perturbation theory, at 0 K", "program": "dft", "known_error": "In our tests against measurements, in r²SCAN, electronic permittivities over 5, in transition metals' compounds, were typically 16% too high (12 crystals), and static ones under 20 in those compounds were 13% off (10, mostly measured at room temperature)."}, "notes": ["The indices and the reflectance, at normal incidence, hold well below the gap and above the vibrations, and the polarisability is by Clausius and Mossotti's relation. A single permittivity is a mean over directions, and the single index and the reflectance follow from the mean electronic permittivity. The principal indices are listed lowest first, and the birefringence is their spread.", "Tensors have x along a and y in the plane of a and b, and a Born tensor is that of the atom at its site's listed position, with a row for each direction of the field.", "The listed frequencies are harmonic, at Γ and transverse, with each degenerate set given once. Stability away from Γ wasn't calculated.", "The static permittivity is for a cell that keeps its shape, so it leaves out any part from a piezoelectric strain.", "The remaining notes are on the crystal's structure and ground state.", "r²SCAN puts Cu's and Ag's filled d levels too high, so such a compound's gap is typically 0.6 to 1.1 eV too narrow, and can close."], "values": {"static_permittivity": 9.04, "electronic_permittivity": 6.25, "ionic_permittivity": 2.79, "refractive_index": 2.5, "principal_refractive_indices": [2.459, 2.519, 2.519], "birefringence": 0.061, "reflectance_below_the_gap": 0.184, "electronic_polarisability_Å3_per_formula_unit": 13.1, "static_permittivity_tensor": [[9.01, 0, 0], [0, 9.01, 0], [0, 0, 9.08]], "electronic_permittivity_tensor": [[6.35, 0, 0], [0, 6.35, 0], [0, 0, 6.04]], "born_charges_e": [{"site": "Ag", "mean": 1.06, "tensor": [[1.13, -0.07, 0], [0.07, 1.13, 0], [0, 0, 0.9]]}, {"site": "Ga", "mean": 2.77, "tensor": [[2.73, -0.23, 0], [0.23, 2.73, 0], [0, 0, 2.86]]}, {"site": "S", "mean": -1.92, "tensor": [[-1.69, 0, 0], [0, -2.17, 0.79], [0, 0.7, -1.88]]}], "infrared_active_frequencies_cm-1": [35, 64, 97, 157, 205, 218, 314, 356, 359], "permittivity_that_each_adds": [0.02, 0.0, 0.1, 0.15, 0.67, 0.33, 0.95, 0.35, 0.22], "other_optical_frequencies_cm-1": [56, 189, 242, 289, 327, 358], "highest_polar_longitudinal_frequency_cm-1": 390}, "measured": ["The measured highest zone-centre phonon that isn't an LO mode is 368 cm⁻¹, a transverse E mode (quoted by Yang et al., Materials, 2018).", "The measured static permittivity is 8.41, a mean over directions (quoted by Petousis et al., Scientific Data, 2017).", "The measured electronic permittivity is 5.7, a mean over directions (quoted by Ghosh et al., arXiv:2401.16805, 2024).", "The measured refractive index is 2.295, for light of 10.5 μm polarised along c, by refraction in a prism (quoted by Durvasula and Murarka, GACIAC HB-84-01, 1984).", "The measured refractive index is 2.349, for light of 10.5 μm polarised in the basal plane, by refraction in a prism (quoted by Durvasula and Murarka, GACIAC HB-84-01, 1984).", "A measured frequency includes anharmonicity, which a harmonic one leaves out, and a mode that the measurement doesn't see can lie higher.", "A static permittivity can change greatly with temperature where a phonon is soft.", "An index that is measured with visible or near-infrared light lies above its long-wavelength limit, and the more so the nearer the light is to the gap.", "Measured: electronic permittivity 5.7 (chalcopyrite).", "Measured: electronic permittivity 5.7 (optical reflectivity).", "Measured: highest zone-centre phonon 368.3 cm⁻¹ (E(TO) mode).", "Measured: refractive index 2.4 (chalcopyrite).", "Measured: refractive index 2.4 (chalcopyrite, mid-infrared).", "Measured: size of the birefringence 0.054 (ne < no).", "Measured: size of the birefringence 0.053 (single crystal, negative uniaxial).", "Measured: size of the birefringence 0.053 (single crystal, negative (ne < no)).", "Measured: static permittivity 8.37 (chalcopyrite)."], "structure": {"cell": {"a": 5.758, "c": 10.384}, "sites": [["Ag", "4a", 0, 0, 0], ["Ga", "4b", 0, 0, 0.5], ["S", "8d", 0.2894, 0.25, 0.125]], "relaxed_in": "r²SCAN", "starting_structure": "a measured one from the Crystallography Open Database"}, "ground_state": {"method": "r²SCAN", "program": "dft", "energy_above_hull_meV_per_atom": 0, "magnetic_order": "none"}, "notes_on_the_results": {"notes": ["Of the 2.79 that the ions add to the mean permittivity, 0.95 comes from the vibration at 314 cm⁻¹ (kinetic energy 60% S and 40% Ga), 0.67 from that at 205 cm⁻¹ (80% S and 13% Ga) and 0.35 from that at 356 cm⁻¹ (82% S and 18% Ga). The lowest vibration that adds 0.1 or more is at 97 cm⁻¹ (43% Ga, 43% Ag and 14% S), and adds 0.10. The polar vibrations' mean frequency, weighted by what each adds and taken over inverse squares, is 226 cm⁻¹. That leaves out those under 97 cm⁻¹, which together add only 0.02.", "The lowest optical vibration's kinetic energy is 82% Ag and 13% S, and the highest one's 83% S and 17% Ga."]}, "run_times": {"this_property": ["r²SCAN DFPT Γ-point phonons, permittivity and Born charges with their ground state (8 atoms, 5×5×5 k-mesh, 6×6×6 k-mesh for the field's response in a reduced basis): 2.2 min on 16 vCPUs (Intel Xeon)."]}}